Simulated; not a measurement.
{"formula": "Li4CuV5O15Cl", "space_group": "P4", "property": "orbital make-up of the electronic states", "method": {"name": "r²SCAN+U (U = 3 eV on Cu and 1 eV on V), with Löwdin's projections of the states", "program": "our DFT code", "known_error": "In our tests on eleven compounds of Cr to Ni, VASP's U, which acts on other orbitals than our DFT code's, gave the d states 1 to 9 points more of the valence edge, in one made the lowest empty state another band's, and moved the d states' centre up by up to 0.4 eV and the anion's p down by up to 0.6 in the five where those were compared, while another choice of orbitals often changes a share by 10 to 60% of itself."}, "notes": ["Our DFT code projects the states on free atoms' orbitals, made orthogonal by Löwdin's method, and our own script averages over energy, so counts and shares are approximate.", "A shell's centre is the mean energy of the middle 80% of its filled states, over all its element's atoms, and its marks are the means around their 10% and 90% points. Its count includes its share of the bonds, so a formally empty shell has one too.", "What a shell has below the lowest energy that is counted, as in the 2s bands of N, O and F, is left out, so its count can be short.", "Energies are from the valence-band top, and states are counted down to −12 eV. A shell may have gaps between its marks, so its centre is a mean and needn't be a level. Weight in a distant band can pull a mark far out, and the centre too.", "The U lowers the filled states of the shell that it acts on and raises the empty ones, so these figures depend on its size.", "The shares of the highest filled and the lowest empty state are means over any states that are degenerate with them. Those within 0.3 eV can differ, since a flatter band nearby can outweigh that state.", "The rest of the states lies in shells that aren't named, such as most elements' outer s, or in no orbital, as between the atoms. Most metals' empty p shells aren't projected on, so their neighbours' counts and shares take in part of that weight.", "The remaining notes are on the crystal's structure and ground state.", "In our tests on ten oxides and oxychlorides of divalent Cu, the gap in r²SCAN with a U missed measured ones by 0.4 eV on average, and was from 1.0 too narrow to 0.4 too wide.", "r²SCAN+U can choose the wrong magnetic order, or give one to a crystal that really has none."], "caution": "The crystal's structure or ground state is in some doubt; see the notes after the results.", "values": {"filled_shells": {"Cu 3d": {"electrons_per_atom": 9.2, "centre_eV": -3.68, "lower_mark_eV": -5.4, "upper_mark_eV": -1.5}, "V 3d": {"electrons_per_atom": 2.9, "centre_eV": -3.83, "lower_mark_eV": -4.9, "upper_mark_eV": -2.2}, "O 2p": {"electrons_per_atom": 4.8, "centre_eV": -2.86, "lower_mark_eV": -4.7, "upper_mark_eV": -1.2}, "Cl 3p": {"electrons_per_atom": 5.7, "centre_eV": -2.06, "lower_mark_eV": -4.4, "upper_mark_eV": -0.8}}, "shares_within_0.3_eV_of_the_valence_band_top_percent": {"Cl 3p": 38, "Cu 3d": 37, "O 2p": 21, "V 3d": 2, "the rest": 3}, "shares_within_0.3_eV_of_the_conduction_band_bottom_percent": {"V 3d": 59, "Cu 3d": 21, "O 2p": 16, "the rest": 3}, "shares_of_the_highest_filled_state_percent": {"Cl 3p": 38, "Cu 3d": 37, "O 2p": 20, "V 3d": 2, "the rest": 2}, "shares_of_the_lowest_empty_state_percent": {"V 3d": 45, "Cu 3d": 35, "O 2p": 17, "the rest": 3}, "other_spins_edge_below_the_valence_band_top_eV": 0.43, "other_spins_edge_above_the_conduction_band_bottom_eV": 0.04, "top_and_bottom_have_opposite_spins": false}, "structure": {"cell": {"a": 8.441, "c": 5.136}, "sites": [["Li", "4d", 0.1426, 0.2218, 0], ["Cu", "1a", 0, 0, 0.6802], ["V", "1b", 0.5, 0.5, 0.6351], ["V", "4d", 0.1433, 0.6363, 0.544], ["O", "1b", 0.5, 0.5, 0.3309], ["O", "2c", 0, 0.5, 0.4215], ["O", "4d", 0.0543, 0.7732, 0.7489], ["O", "4d", 0.2273, 0.7263, 0.3024], ["O", "4d", 0.2858, 0.5366, 0.7238], ["Cl", "1a", 0, 0, 0.2126]], "relaxed_in": "r²SCAN+U (U = 3 eV on Cu and 1 eV on V)", "starting_structure": "a calculated one from the Materials Project"}, "ground_state": {"method": "r²SCAN+U", "program": "our DFT code", "energy_above_hull_meV_per_atom": 64, "magnetic_order": "ferromagnetic", "kind_of_order_is_decided_in_this_method": false}, "notes_on_the_results": {"notes": ["The remaining notes are on the crystal's structure and ground state.", "The crystal's relaxation moved far from the starting structure.", "The magnetic order is undecided, since the lowest states are too close to rank with confidence.", "The gap depends on the order: in r²SCAN+U and on the same k-points, another state, with opposed spins and no net moment, has a gap that is 0.21 eV wider.", "The electrons with a U may settle in several states, and this is the lowest that a search found in this cell."]}, "run_times": {"this_property": ["Our DFT code, r²SCAN+U single point with density of states (26 atoms, 45 k-points, 539-point k-mesh for the density of states, spin-polarised): 2.1 min on 16 vCPUs (Intel Xeon)."]}}